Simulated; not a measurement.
{"formula": "K2PtH4", "space_group": "P4_2/mnm", "property": "electric field gradients and quadrupole couplings", "method": {"name": "r²SCAN", "program": "dft", "known_error": "In our tests on 74 crystals, 83 quadrupole couplings of various elements lay typically 10% from the measured ones, and within 25% four times in five, though small ones can be far off."}, "notes": ["The gradients are for atoms at rest. Vzz is the tensor's principal value of largest size. A coupling is the size of eQVzz/h, for the isotope's tabulated quadrupole moment Q (Stone, IAEA, INDC(NDS)-0833, 2021). A site's number counts its element's sites in the structure's order.", "Spin–orbit coupling is left out, which can move the gradients at and beside Pt. In our tests it moved some heavy elements' by next to nothing, and Bi's in Bi₂Se₃ by over half.", "Our tests had no ²H.", "The remaining notes are on the crystal's structure and ground state.", "The gap in r²SCAN is typically 20 to 30% too narrow, by our tests.", "With spin–orbit coupling a gap in r²SCAN is usually too narrow, so it needn't be nearer the real one than the gap without."], "values": {"sites": {"K": {"Vzz_1e21_V_per_m2": 0.72, "asymmetry": 0.0, "Vzz_axis": "along c", "isotope": "39K", "quadrupole_coupling_size_MHz": 1.04, "highest_NQR_line_MHz": 0.522}, "Pt": {"Vzz_1e21_V_per_m2": null}, "H1": {"Vzz_1e21_V_per_m2": 1.21, "asymmetry": 0.04, "isotope": "2H", "quadrupole_coupling_size_MHz": 0.084, "highest_NQR_line_MHz": 0.064}, "H2": {"Vzz_1e21_V_per_m2": 1.21, "asymmetry": 0.04, "isotope": "2H", "quadrupole_coupling_size_MHz": 0.084, "highest_NQR_line_MHz": 0.063}}}, "structure": {"cell": {"a": 5.583, "c": 8.107}, "sites": [["K", "4d", 0, 0.5, 0.25], ["Pt", "2a", 0, 0, 0], ["H", "4e", 0, 0, 0.2032], ["H", "4f", 0.2088, 0.2088, 0]], "relaxed_in": "r²SCAN", "starting_structure": "a calculated one from the Materials Project"}, "ground_state": {"method": "r²SCAN", "program": "dft", "energy_above_hull_meV_per_atom": 0, "magnetic_order": "none"}, "notes_on_the_results": {"notes": ["In 10²¹ V/m², Vzz comes out as +77.9 (asymmetry 0.00) at Pt. That isn't given as a value, since it's what is left of large parts that cancel, on which our codes have disagreed."]}, "run_times": {"this_property": ["r²SCAN single point with electric field gradients (14 atoms, 150 k-points): 9 s on 4 vCPUs (AMD EPYC)."]}}